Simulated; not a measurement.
{"formula": "Mg2(AsO4)F", "space_group": "Cc", "property": "spin–orbit splittings at the band edges", "method": {"name": "r²SCAN with spin–orbit coupling", "program": "dft", "known_error": "In our tests on 11 semiconductors with no atom heavier than tellurium, r²SCAN's split-off energies were typically 5% under the measured ones (in Carrier and Wei, arXiv:cond-mat/0403409), while its gaps are usually too narrow, and its spin splittings have had only one test against measurement (Sakano et al., arXiv:1205.3005)."}, "notes": ["The bands, and so the gap, were made self-consistent with spin–orbit coupling, with no atom moved.", "Coordinates of k are in the reciprocal axes of the conventional cell.", "The remaining notes are on the crystal's structure and ground state.", "The gap in r²SCAN is typically 20 to 30% too narrow, by our tests."], "structure": {"cell": {"a": 12.986, "b": 6.497, "c": 9.868, "beta": 116.37}, "sites": [["Mg", "4a", 0, 0.1089, 0], ["Mg", "4a", 0.0879, 0.2513, 0.344], ["Mg", "4a", 0.2034, 0.2909, 0.8787], ["Mg", "4a", 0.3091, 0.1168, 0.2389], ["As", "4a", 0.3185, 0.3903, 0.6727], ["As", "4a", 0.4697, 0.1002, 0.058], ["O", "4a", 0.0142, 0.1993, 0.4907], ["O", "4a", 0.0681, 0.4585, 0.7333], ["O", "4a", 0.2144, 0.4453, 0.4985], ["O", "4a", 0.2738, 0.1883, 0.7412], ["O", "4a", 0.3411, 0.4188, 0.2981], ["O", "4a", 0.3425, 0.1556, 0.0604], ["O", "4a", 0.4403, 0.3374, 0.6604], ["O", "4a", 0.452, 0.0942, 0.4368], ["F", "4a", 0.1111, 0.0734, 0.9058], ["F", "4a", 0.1495, 0.1596, 0.1987]], "relaxed_in": "r²SCAN", "starting_structure": "a guess, made by putting other elements into another crystal's structure, and relaxing or resizing it with learned potentials"}, "values": {"r²SCAN_gap_without_the_coupling_eV": 4.82, "r²SCAN_gap_with_the_coupling_eV": 4.82, "valence_top_at": "zone-boundary point k = (1, 0, 0)", "conduction_bottom_at": "Γ", "valence_spin_splitting_meV": 0, "valence_spin_splitting_coefficient_α_eV_Å": "under 0.05", "conduction_spin_splitting_meV": 0, "conduction_spin_splitting_coefficient_α_eV_Å": "under 0.05"}, "ground_state": {"method": "r²SCAN", "program": "dft", "energy_above_hull_meV_per_atom": 0, "magnetic_order": "none"}, "notes_on_the_results": {"notes": ["Without the coupling, neither edge is a threefold level that lies clear of the other bands, so no split-off energy is given.", "Spins at the valence edge: the band's two branches lie within 1 meV of each other. Near the zone-boundary point k = (1, 0, 0) they have no splitting that is linear in k, or one with a coefficient under 0.05 eV Å.", "Spins at the conduction edge: the band's two branches lie within 1 meV of each other. Near Γ they have no splitting that is linear in k, or one with a coefficient under 0.05 eV Å."]}, "run_times": {"this_property": ["r²SCAN+SOC single point with band energies (32 atoms, 30 k-points, with a search for the band edges over many further k-points): 2.3 min on 16 vCPUs (AMD EPYC)."]}}